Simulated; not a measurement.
{"formula": "EuSeO3", "space_group": "Pnma", "property": "Mössbauer parameters", "of": {"nucleus": "151Eu"}, "method": {"name": "r²SCAN", "program": "dft", "known_error": "In our tests its isomer shifts missed 26 measured ones by 1.3 mm/s on average, of a range of 14."}, "notes": ["The parameters are for atoms at rest. Velocities are for the γ ray of 21.54 keV. The coupling is eQVzz, for the ground level's tabulated quadrupole moment Q of +903 mb (Stone, IAEA, INDC(NDS)-0833, 2021).", "The isomer shift is against EuF₃, from the density at the nucleus by a straight line that is fitted to the measured shifts of 26 sites. It spreads the shifts of Eu(II) about half as widely again as they are measured. For Eu(III) it has held only in oxides and a fluoride. Beside Cl and Br, r²SCAN left that ion partly divalent, and its shift 4 mm/s too low. We haven't compared this nucleus's calculated couplings with measured ones.", "Spin–orbit coupling is left out, which can move the gradients at and beside Eu. In our tests it moved some heavy elements' by next to nothing, and Bi's in Bi₂Se₃ by over half.", "The gradients are those of the magnetic state, whose order, uneven filling of the orbitals or slight distortion can give a site a gradient or an asymmetry that the structure's symmetry forbids.", "The remaining notes are on the crystal's structure and ground state.", "r²SCAN can make the volume of a compound of divalent Eu 5% too small.", "r²SCAN puts europium's filled 4f states too high, so the real gap may be much wider than r²SCAN's.", "r²SCAN can choose the wrong magnetic order, or give one to a crystal that really has none."], "structure": {"cell": {"a": 12.367, "b": 5.418, "c": 4.441}, "sites": [["Eu", "4c", 0.1492, 0.25, 0.0367], ["Se", "4c", 0.4226, 0.25, 0.0035], ["O", "4c", 0.4438, 0.25, 0.624], ["O", "8d", 0.1665, 0.5097, 0.5404]], "relaxed_in": "r²SCAN", "starting_structure": "a calculated one from the Open Quantum Materials Database"}, "values": {"sites": {"Eu": {"isomer_shift_mm_per_s": -13.5, "quadrupole_coupling_mm_per_s": -11.61, "Vzz_1e21_V_per_m2": -9.24, "asymmetry": 0.26, "Vzz_axis": "at 46° to its shortest bond (to O)"}}}, "ground_state": {"method": "r²SCAN", "program": "dft", "energy_above_hull_meV_per_atom": 39, "magnetic_order": "ferromagnetic"}, "notes_on_the_results": {"notes": ["No hyperfine field is given, since in our tests at Eu and Gd its contact part was 3 to 8 times the whole measured field."]}, "run_times": {"this_property": ["r²SCAN single point with electric field gradients (20 atoms, 120 k-points, spin-polarised): 21 s on 16 vCPUs (AMD EPYC)."]}}